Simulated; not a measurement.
{"formula": "Sr2Cu2O5", "space_group": "Ima2", "property": "altermagnetism and spin splitting", "method": {"name": "r²SCAN", "program": "dft", "known_error": "Its classing of a given order agreed with a second analysis for all 137 antiferromagnets in our tests, so it is as sure as the calculated order and structure."}, "notes": ["These values belong to the calculated collinear order, which may well not be the real one, and another order would have others.", "The remaining notes are on the crystal's structure and ground state.", "Without a U, r²SCAN can turn an insulating oxide or halide with moments into a metal.", "r²SCAN can give a metal moments that are too large, or that the real one lacks, and can choose the wrong order."], "caution": "The crystal's structure or ground state is in some doubt; see the notes after the results.", "values": {"is_altermagnet": false, "largest_spin_moment_within_a_sphere_μB": 0.34, "best_other_order_less_best_altermagnet_meV_per_magnetic_atom": -1.5}, "structure": {"cell": {"a": 15.99, "b": 5.387, "c": 5.432}, "sites": [["Sr", "8c", 0.1096, 0.0021, 0], ["Cu", "4a", 0, 0, 0.5007], ["Cu", "4b", 0.25, 0.5575, 0.0259], ["O", "4b", 0.25, 0.6317, 0.3523], ["O", "8c", 0.0019, 0.7488, 0.2529], ["O", "8c", 0.1394, 0.0183, 0.4922]], "relaxed_in": "r²SCAN", "starting_structure": "a calculated one from the Alexandria database"}, "ground_state": {"method": "r²SCAN", "program": "dft", "energy_above_hull_meV_per_atom": 110, "magnetic_order": "antiferromagnetic"}, "notes_on_the_results": {"notes": ["In the calculated order, spins are opposed in all of the Cu1–Cu1 pairs at 3.82 Å and in none at 5.39 Å. An element's sites are numbered as they come in the structure. The real crystal's pattern can be another.", "It isn't an altermagnet, since a translation takes one spin's atoms to the other's, which makes the two spins' bands the same at every k-point. Of the orders that were searched, the best altermagnet lies within 4 meV per magnetic atom of it, which is too close to rank. That compares the best order of each sort on the structure and k-points of the search's rougher runs, and so leaves out what each gains by relaxing. The two oppose about the same shares of the near pairs of spins, so a list of orders by those shares may show them as one.", "The remaining notes are on the crystal's structure and ground state.", "Another structure of this formula, one from the Materials Project in space group Pbam, lies 55 meV per atom below the crystal."]}}